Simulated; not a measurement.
{"material": "amorphous Nb₀.₇Ti₀.₃O₁.₄₃N₀.₆₁ on Si", "family": "amorphous insulators on silicon, germanium and other cubic channels", "design": {"channel": "Si", "host": "Nb", "guest": "Ti", "share": 0.3, "nitrogen": 0.3}, "what": "one periodic stack of amorphous Nb₀.₇Ti₀.₃O₁.₄₃N₀.₆₁ and Si(001), with two interfaces", "formula": "Nb28Ti12N28O68Si88", "method": "A stack is periodic, with two abrupt interfaces on Si(001), and has no native oxide, interlayer, hydrogen or fixed charge. The insulator has just enough extra anions to take the electrons of the faces' cut bonds. The insulator was melted and quenched between the faces by the learned potential PET-MAD, with every mass set to 25 u, under restraints that keep the channel whole, its back bonds free of anions, the anions apart and the film unpolarised. Then r²SCAN relaxed it for up to about eight steps at one k-point, with the channel's inner planes held, and lined up the two sides by the potentials at their atoms. The insulator's edges are medians over 6 cells of the glass alone, which PET-MAD quenched and r²SCAN relaxed. They are from PBE0 with 1/ε∞ of exact exchange, in one snapshot of PET-MAD's zero-point and 300 K vibrations. The channel's edges are HSE06's at r²SCAN's lattice, with the valence edge raised as spin–orbit coupling raises r²SCAN's. The code is our DFT code, but for the channel's lattice and spin–orbit shift and the glass's ε∞, which are VASP's.", "check_against_measurements": {"summary": "This method failed its check, against internal photoemission from one group on 12 channels and photoemission from seven groups on silicon. Between channels, a change in the insulator's conduction edge over the channel's valence edge was 0.68 eV off (root mean square), where 0.5 was allowed and predicting no change gives 0.70. A change of insulator was 0.69 eV off for electrons, against 0.64, and 0.87 for holes, against 0.92. Without silica, both were about twice as far off as predicting no change. Against internal photoemission, the conduction edges of insulators other than silica lay 0.5 eV too low on silicon, on average, and 0.5 eV too high on germanium. Barriers for holes were 0.7 eV too high on average, and Al₂O₃'s and HfO₂'s on silicon 0.9 to 2.3 eV too high. Nine of the alloy channels weren't compared, SiGe among them. The channel's gap, which the barrier for electrons subtracts, is unchecked, as are the density, the permittivity and the bonds.", "properties": {}}, "caveats": ["The potential feels no long-range field, and it sets where the ions near the interface end up, and so the interface's dipole. Melting eight pairs again in r²SCAN moved their mean barriers by up to 0.7 eV, and the standard errors leave that out.", "A stack has a gap if r²SCAN gives it over 0.3 eV at its one k-point. The others are averaged in, and the mean is unsound if they are the majority.", "By our own rule, a cell is partly crystallised if its cations' strongest Bragg peak is over half a perfect crystal's. Glassy ones have 0.15 to 0.4 of it, and some lie between.", "The hybrid's gaps of these glasses can miss those of real films by about 2 eV either way. Silica's is 9.9 eV against a measured 8.9 (Afanas'ev and Stesmans, 2000)."], "this_stack": {"electron_barrier_ev": null, "hole_barrier_ev": null, "r2scan_gap_at_one_k_point_ev": 0.022}, "mean_of_all_stacks": {"electron_barrier_ev": null, "hole_barrier_ev": null, "percent_with_a_gap": 20.0}, "partly_crystallised": false, "strongest_bragg_peak_of_the_cations": 0.226, "mean_atom_of_the_channel_faces": {"bonds_to_insulator_anions": 2.0, "bonds_to_insulator_cations": 0.0, "bonds_along_the_face": 0.0, "share_with_under_four_bonds": 0.0}, "largest_force_left_ev_angstrom": 0.132, "quench_ps": 14.4, "structure_from_learned_potential": {"lattice_angstrom": [[10.88, 0.0, 0.0], [0.0, 10.88, 0.0], [0.0, 0.0, 32.343]], "sites_fractional": [["Si", 0.0333, 0.006, 0.4251], ["Si", 0.2327, 0.2284, 0.4228], ["Si", 0.9675, 0.4928, 0.4195], ["Si", 0.2765, 0.7637, 0.4269], ["Si", 0.4648, 0.9886, 0.42], ["Si", 0.7734, 0.2771, 0.4221], ["Si", 0.53, 0.5114, 0.4202], ["Si", 0.719, 0.7343, 0.4187], ["Si", 0.1238, 0.3807, 0.3832], ["Si", 0.3671, 0.127, 0.3761], ["Si", 0.1313, 0.8647, 0.3807], ["Si", 0.3793, 0.6229, 0.3817], ["Si", 0.6355, 0.3771, 0.3759], ["Si", 0.8779, 0.1171, 0.3848], ["Si", 0.6127, 0.8788, 0.379], ["Si", 0.8623, 0.6273, 0.376], ["Si", 0.9999, 0.2488, 0.3398], ["Si", 0.2449, 0.9961, 0.336], ["Si", 0.9992, 0.75, 0.3376], ["Si", 0.2505, 0.5001, 0.339], ["Si", 0.5009, 0.2512, 0.3369], ["Si", 0.7497, 0.0005, 0.3392], ["Si", 0.4964, 0.7482, 0.3367], ["Si", 0.7504, 0.5006, 0.3331], ["Si", 0.125, 0.125, 0.2943], ["Si", 0.375, 0.375, 0.2943], ["Si", 0.125, 0.625, 0.2943], ["Si", 0.375, 0.875, 0.2943], ["Si", 0.625, 0.125, 0.2943], ["Si", 0.875, 0.375, 0.2943], ["Si", 0.625, 0.625, 0.2943], ["Si", 0.875, 0.875, 0.2943], ["Si", 0.0, 0.0, 0.2523], ["Si", 0.25, 0.25, 0.2523], ["Si", 0.0, 0.5, 0.2523], ["Si", 0.25, 0.75, 0.2523], ["Si", 0.5, 0.0, 0.2523], ["Si", 0.75, 0.25, 0.2523], ["Si", 0.5, 0.5, 0.2523], ["Si", 0.75, 0.75, 0.2523], ["Si", 0.125, 0.375, 0.2102], ["Si", 0.375, 0.125, 0.2102], ["Si", 0.125, 0.875, 0.2102], ["Si", 0.375, 0.625, 0.2102], ["Si", 0.625, 0.375, 0.2102], ["Si", 0.875, 0.125, 0.2102], ["Si", 0.625, 0.875, 0.2102], ["Si", 0.875, 0.625, 0.2102], ["Si", 0.0, 0.25, 0.1682], ["Si", 0.25, 0.0, 0.1682], ["Si", 0.0, 0.75, 0.1682], ["Si", 0.25, 0.5, 0.1682], ["Si", 0.5, 0.25, 0.1682], ["Si", 0.75, 0.0, 0.1682], ["Si", 0.5, 0.75, 0.1682], ["Si", 0.75, 0.5, 0.1682], ["Si", 0.125, 0.125, 0.1261], ["Si", 0.375, 0.375, 0.1261], ["Si", 0.125, 0.625, 0.1261], ["Si", 0.375, 0.875, 0.1261], ["Si", 0.625, 0.125, 0.1261], ["Si", 0.875, 0.375, 0.1261], ["Si", 0.625, 0.625, 0.1261], ["Si", 0.875, 0.875, 0.1261], ["Si", 0.0008, 0.9987, 0.0828], ["Si", 0.2473, 0.2515, 0.0845], ["Si", 0.9938, 0.5045, 0.0834], ["Si", 0.2485, 0.7479, 0.0818], ["Si", 0.4989, 0.0006, 0.0871], ["Si", 0.7471, 0.2553, 0.0845], ["Si", 0.4975, 0.5029, 0.0814], ["Si", 0.7491, 0.7492, 0.0829], ["Si", 0.118, 0.3737, 0.0436], ["Si", 0.3729, 0.1205, 0.0462], ["Si", 0.1215, 0.8728, 0.0388], ["Si", 0.3662, 0.6189, 0.0364], ["Si", 0.6286, 0.3811, 0.0399], ["Si", 0.8657, 0.1228, 0.0442], ["Si", 0.6227, 0.8821, 0.045], ["Si", 0.8679, 0.6251, 0.038], ["Si", 0.9745, 0.2616, 0.0039], ["Si", 0.2762, 0.9802, 0.0008], ["Si", 0.0101, 0.7311, 0.9956], ["Si", 0.1983, 0.5176, 0.9954], ["Si", 0.5151, 0.227, 0.0064], ["Si", 0.7121, 0.0348, 0.0013], ["Si", 0.481, 0.7785, 0.0036], ["Si", 0.7735, 0.4756, 0.9912], ["O", 0.2099, 0.4285, 0.9496], ["Nb", 0.0761, 0.0651, 0.6976], ["N", 0.2643, 0.4997, 0.7472], ["O", 0.2143, 0.4424, 0.6547], ["O", 0.1482, 0.6163, 0.5644], ["O", 0.8936, 0.9674, 0.5386], ["Nb", 0.2342, 0.8213, 0.6639], ["Nb", 0.4503, 0.4764, 0.7368], ["O", 0.2597, 0.0144, 0.8626], ["O", 0.3774, 0.8763, 0.987], ["O", 0.483, 0.059, 0.6939], ["N", 0.3144, 0.4223, 0.5638], ["N", 0.9073, 0.8222, 0.6151], ["O", 0.4839, 0.4027, 0.4525], ["Nb", 0.4881, 0.364, 0.8332], ["O", 0.8891, 0.7786, 0.8744], ["Nb", 0.615, 0.6421, 0.5078], ["O", 0.9232, 0.3781, 0.8939], ["N", 0.6122, 0.1343, 0.9839], ["O", 0.0737, 0.8956, 0.8214], ["O", 0.7511, 0.7268, 0.524], ["Nb", 0.8682, 0.906, 0.9177], ["Nb", 0.4807, 0.4016, 0.5672], ["O", 0.4541, 0.9578, 0.5743], ["N", 0.1009, 0.6209, 0.979], ["O", 0.0616, 0.878, 0.7063], ["N", 0.0488, 0.6573, 0.77], ["O", 0.1775, 0.2403, 0.8889], ["O", 0.9088, 0.6607, 0.6899], ["O", 0.9574, 0.1487, 0.6711], ["O", 0.3622, 0.1746, 0.6197], ["N", 0.6686, 0.3856, 0.8463], ["O", 0.4877, 0.6488, 0.7697], ["N", 0.5299, 0.5511, 0.692], ["Nb", 0.1965, 0.5835, 0.7955], ["O", 0.8189, 0.0486, 0.8255], ["Nb", 0.3619, 0.1711, 0.6772], ["O", 0.3547, 0.9731, 0.7746], ["O", 0.0383, 0.1932, 0.5102], ["N", 0.9935, 0.3978, 0.6972], ["Nb", 0.527, 0.2434, 0.479], ["O", 0.2422, 0.115, 0.5415], ["Nb", 0.3927, 0.8082, 0.7552], ["O", 0.1469, 0.8747, 0.9083], ["O", 0.2819, 0.2584, 0.4703], ["N", 0.0173, 0.9473, 0.4744], ["O", 0.1224, 0.7229, 0.6368], ["O", 0.5258, 0.5865, 0.6019], ["Nb", 0.9385, 0.6927, 0.8275], ["O", 0.7958, 0.8219, 0.4509], ["O", 0.9925, 0.5804, 0.4586], ["N", 0.489, 0.2348, 0.5391], ["O", 0.3727, 0.8789, 0.4364], ["N", 0.7659, 0.8536, 0.7054], ["Ti", 0.3881, 0.1104, 0.567], ["O", 0.6594, 0.01, 0.7679], ["O", 0.4054, 0.32, 0.7016], ["Nb", 0.3724, 0.0783, 0.8224], ["Nb", 0.8443, 0.2811, 0.7025], ["Nb", 0.9785, 0.031, 0.8075], ["O", 0.9777, 0.0282, 0.9006], ["O", 0.6047, 0.6417, 0.8759], ["Nb", 0.6488, 0.9988, 0.7132], ["N", 0.0399, 0.2121, 0.9579], ["N", 0.4996, 0.0917, 0.4581], ["Ti", 0.8788, 0.8421, 0.5007], ["Ti", 0.3724, 0.3755, 0.9306], ["N", 0.8475, 0.7975, 0.783], ["Nb", 0.161, 0.3762, 0.7114], ["Nb", 0.0473, 0.7679, 0.5824], ["Ti", 0.0481, 0.0249, 0.5243], ["O", 0.9903, 0.5093, 0.6149], ["N", 0.5853, 0.8128, 0.8107], ["Nb", 0.9552, 0.7641, 0.7347], ["O", 0.3687, 0.7691, 0.8749], ["Ti", 0.2025, 0.8214, 0.8613], ["O", 0.721, 0.5877, 0.7584], ["Nb", 0.6743, 0.752, 0.76], ["Ti", 0.7272, 0.4378, 0.7904], ["Ti", 0.5885, 0.6068, 0.9311], ["Ti", 0.7833, 0.4664, 0.8805], ["Nb", 0.4714, 0.6816, 0.8396], ["O", 0.8092, 0.3242, 0.7585], ["N", 0.764, 0.3896, 0.6683], ["O", 0.4379, 0.2992, 0.887], ["N", 0.2233, 0.6961, 0.4698], ["O", 0.7873, 0.9786, 0.9621], ["N", 0.6205, 0.6279, 0.4449], ["O", 0.7085, 0.9239, 0.887], ["N", 0.7298, 0.5131, 0.9408], ["N", 0.4072, 0.5158, 0.8343], ["O", 0.4181, 0.2941, 0.9743], ["O", 0.113, 0.6771, 0.8507], ["Nb", 0.1664, 0.4639, 0.599], ["O", 0.296, 0.7368, 0.8034], ["O", 0.9924, 0.0684, 0.7504], ["O", 0.1309, 0.1201, 0.4292], ["N", 0.5573, 0.3935, 0.7736], ["O", 0.8785, 0.3783, 0.4337], ["O", 0.638, 0.8248, 0.6186], ["O", 0.2344, 0.0477, 0.9574], ["O", 0.1511, 0.4525, 0.8321], ["O", 0.1366, 0.4412, 0.5021], ["O", 0.1228, 0.909, 0.5675], ["O", 0.4486, 0.5201, 0.9357], ["Ti", 0.9012, 0.5094, 0.6597], ["O", 0.1077, 0.3172, 0.5791], ["O", 0.6987, 0.2546, 0.4657], ["Nb", 0.1755, 0.2894, 0.5209], ["O", 0.9393, 0.7978, 0.9565], ["Nb", 0.7823, 0.7747, 0.6483], ["N", 0.2866, 0.7604, 0.7149], ["O", 0.5928, 0.4798, 0.5283], ["O", 0.8838, 0.3727, 0.9861], ["O", 0.7569, 0.6028, 0.6342], ["N", 0.1967, 0.1965, 0.7019], ["Nb", 0.6094, 0.4989, 0.6454], ["Nb", 0.4923, 0.7907, 0.5873], ["Nb", 0.0708, 0.3336, 0.9213], ["O", 0.542, 0.8348, 0.7238], ["O", 0.5409, 0.354, 0.6207], ["O", 0.7315, 0.1378, 0.6957], ["N", 0.4898, 0.7326, 0.5326], ["N", 0.3391, 0.2455, 0.8103], ["O", 0.5684, 0.736, 0.965], ["N", 0.845, 0.5485, 0.8316], ["N", 0.5332, 0.0825, 0.8412], ["Nb", 0.66, 0.9686, 0.834], ["O", 0.1158, 0.3126, 0.7662], ["O", 0.9903, 0.7326, 0.5251], ["Ti", 0.1511, 0.0518, 0.91], ["Ti", 0.1118, 0.6166, 0.4982], ["Ti", 0.169, 0.2917, 0.8174], ["O", 0.3609, 0.7823, 0.6268], ["O", 0.0559, 0.1645, 0.8283], ["O", 0.2242, 0.9983, 0.6645]]}, "structure_after_r2scan": {"lattice_angstrom": [[10.88, 0.0, 0.0], [0.0, 10.88, 0.0], [0.0, 0.0, 32.343]], "sites_fractional": [["Si", 0.0312, 0.0051, 0.4237], ["Si", 0.2334, 0.2226, 0.4219], ["Si", 0.9687, 0.4888, 0.4199], ["Si", 0.2783, 0.761, 0.4254], ["Si", 0.4655, 0.9862, 0.4214], ["Si", 0.7696, 0.2788, 0.4206], ["Si", 0.5276, 0.5095, 0.4179], ["Si", 0.7164, 0.7302, 0.4168], ["Si", 0.1249, 0.3775, 0.3833], ["Si", 0.3696, 0.1234, 0.3761], ["Si", 0.1322, 0.8646, 0.3802], ["Si", 0.3789, 0.6223, 0.38], ["Si", 0.635, 0.3771, 0.3739], ["Si", 0.8757, 0.1179, 0.3844], ["Si", 0.6131, 0.8796, 0.379], ["Si", 0.8663, 0.6267, 0.3764], ["Si", 0.9997, 0.2481, 0.3397], ["Si", 0.2456, 0.9959, 0.3358], ["Si", 0.0, 0.75, 0.3372], ["Si", 0.2493, 0.4988, 0.3385], ["Si", 0.5001, 0.2497, 0.3364], ["Si", 0.7495, 0.0002, 0.3387], ["Si", 0.4973, 0.7491, 0.3364], ["Si", 0.7525, 0.5023, 0.333], ["Si", 0.125, 0.125, 0.2943], ["Si", 0.375, 0.375, 0.2943], ["Si", 0.125, 0.625, 0.2943], ["Si", 0.375, 0.875, 0.2943], ["Si", 0.625, 0.125, 0.2943], ["Si", 0.875, 0.375, 0.2943], ["Si", 0.625, 0.625, 0.2943], ["Si", 0.875, 0.875, 0.2943], ["Si", 0.0, 0.0, 0.2523], ["Si", 0.25, 0.25, 0.2523], ["Si", 0.0, 0.5, 0.2523], ["Si", 0.25, 0.75, 0.2523], ["Si", 0.5, 0.0, 0.2523], ["Si", 0.75, 0.25, 0.2523], ["Si", 0.5, 0.5, 0.2523], ["Si", 0.75, 0.75, 0.2523], ["Si", 0.125, 0.375, 0.2102], ["Si", 0.375, 0.125, 0.2102], ["Si", 0.125, 0.875, 0.2102], ["Si", 0.375, 0.625, 0.2102], ["Si", 0.625, 0.375, 0.2102], ["Si", 0.875, 0.125, 0.2102], ["Si", 0.625, 0.875, 0.2102], ["Si", 0.875, 0.625, 0.2102], ["Si", 0.0, 0.25, 0.1682], ["Si", 0.25, 0.0, 0.1682], ["Si", 0.0, 0.75, 0.1682], ["Si", 0.25, 0.5, 0.1682], ["Si", 0.5, 0.25, 0.1682], ["Si", 0.75, 0.0, 0.1682], ["Si", 0.5, 0.75, 0.1682], ["Si", 0.75, 0.5, 0.1682], ["Si", 0.125, 0.125, 0.1261], ["Si", 0.375, 0.375, 0.1261], ["Si", 0.125, 0.625, 0.1261], ["Si", 0.375, 0.875, 0.1261], ["Si", 0.625, 0.125, 0.1261], ["Si", 0.875, 0.375, 0.1261], ["Si", 0.625, 0.625, 0.1261], ["Si", 0.875, 0.875, 0.1261], ["Si", 0.0032, 0.9965, 0.0831], ["Si", 0.2494, 0.2501, 0.0847], ["Si", 0.997, 0.5031, 0.0838], ["Si", 0.2505, 0.7469, 0.0817], ["Si", 0.502, 0.9992, 0.0866], ["Si", 0.749, 0.2534, 0.0844], ["Si", 0.4978, 0.502, 0.0819], ["Si", 0.7507, 0.749, 0.0834], ["Si", 0.1252, 0.3756, 0.0437], ["Si", 0.3756, 0.1211, 0.0461], ["Si", 0.1247, 0.8723, 0.0385], ["Si", 0.3715, 0.6192, 0.0362], ["Si", 0.6286, 0.381, 0.0409], ["Si", 0.8731, 0.1228, 0.0445], ["Si", 0.6295, 0.8824, 0.0443], ["Si", 0.8711, 0.6253, 0.0394], ["Si", 0.9779, 0.2684, 0.0058], ["Si", 0.281, 0.9792, 0.0016], ["Si", 0.0178, 0.7241, 0.9974], ["Si", 0.2102, 0.5142, 0.995], ["Si", 0.5227, 0.2232, 0.0066], ["Si", 0.7261, 0.0315, 0.0004], ["Si", 0.4863, 0.7794, 0.004], ["Si", 0.7745, 0.4779, 0.9944], ["O", 0.2295, 0.4309, 0.9479], ["Nb", 0.1172, 0.0557, 0.696], ["N", 0.302, 0.4818, 0.7496], ["O", 0.243, 0.4342, 0.6574], ["O", 0.1684, 0.6077, 0.5611], ["O", 0.8831, 0.9452, 0.5365], ["Nb", 0.2811, 0.8194, 0.6616], ["Nb", 0.4874, 0.4726, 0.7382], ["O", 0.3034, 0.0021, 0.8617], ["O", 0.3826, 0.8768, 0.9872], ["O", 0.5238, 0.0541, 0.6925], ["N", 0.362, 0.4548, 0.5751], ["N", 0.9539, 0.8135, 0.6156], ["O", 0.4763, 0.4034, 0.4493], ["Nb", 0.5189, 0.3569, 0.833], ["O", 0.9371, 0.7843, 0.8728], ["Nb", 0.6325, 0.6381, 0.5046], ["O", 0.9409, 0.3937, 0.8968], ["N", 0.6195, 0.1276, 0.985], ["O", 0.125, 0.8756, 0.8197], ["O", 0.7763, 0.6974, 0.5254], ["Nb", 0.893, 0.9012, 0.9184], ["Nb", 0.5226, 0.4132, 0.5701], ["O", 0.5028, 0.9779, 0.5686], ["N", 0.108, 0.6143, 0.9801], ["O", 0.1162, 0.8664, 0.701], ["N", 0.1037, 0.6464, 0.7722], ["O", 0.1937, 0.2249, 0.8884], ["O", 0.9559, 0.6595, 0.6934], ["O", 0.9986, 0.1444, 0.6716], ["O", 0.3962, 0.1823, 0.6196], ["N", 0.699, 0.3851, 0.8459], ["O", 0.5202, 0.6362, 0.7686], ["N", 0.5613, 0.536, 0.6905], ["Nb", 0.2446, 0.5645, 0.8011], ["O", 0.8616, 0.0276, 0.8298], ["Nb", 0.4006, 0.1659, 0.6767], ["O", 0.398, 0.962, 0.773], ["O", 0.0351, 0.1792, 0.5121], ["N", 0.0318, 0.3946, 0.7004], ["Nb", 0.5175, 0.2443, 0.4769], ["O", 0.2726, 0.1291, 0.5412], ["Nb", 0.4352, 0.7962, 0.7537], ["O", 0.1879, 0.8637, 0.9073], ["O", 0.2916, 0.2488, 0.4687], ["N", 0.0111, 0.9345, 0.4714], ["O", 0.1805, 0.7207, 0.6298], ["O", 0.5886, 0.567, 0.5998], ["Nb", 0.9868, 0.6876, 0.8279], ["O", 0.7794, 0.8111, 0.4543], ["O", 0.9954, 0.5715, 0.4603], ["N", 0.5056, 0.2483, 0.5379], ["O", 0.3729, 0.8756, 0.4363], ["N", 0.8018, 0.8597, 0.7013], ["Ti", 0.4188, 0.1254, 0.5657], ["O", 0.7054, 0.9971, 0.7685], ["O", 0.4403, 0.3129, 0.702], ["Nb", 0.4118, 0.0666, 0.8209], ["Nb", 0.8891, 0.2784, 0.7055], ["Nb", 0.0138, 0.9977, 0.805], ["O", 0.0119, 0.021, 0.9049], ["O", 0.6436, 0.6233, 0.8748], ["Nb", 0.6879, 0.9982, 0.7133], ["N", 0.0503, 0.2359, 0.9601], ["N", 0.499, 0.0855, 0.4604], ["Ti", 0.8842, 0.8189, 0.4987], ["Ti", 0.3927, 0.3753, 0.9293], ["N", 0.9062, 0.8015, 0.7827], ["Nb", 0.2034, 0.3662, 0.7134], ["Nb", 0.0814, 0.7642, 0.579], ["Ti", 0.0312, 0.0092, 0.522], ["O", 0.0258, 0.5092, 0.618], ["N", 0.632, 0.7989, 0.8101], ["Nb", 0.0198, 0.7548, 0.7364], ["O", 0.4187, 0.7612, 0.8746], ["Ti", 0.2493, 0.8095, 0.8613], ["O", 0.7623, 0.5888, 0.7575], ["Nb", 0.7328, 0.7546, 0.7588], ["Ti", 0.7623, 0.4359, 0.7908], ["Ti", 0.6047, 0.6126, 0.9309], ["Ti", 0.8016, 0.4796, 0.881], ["Nb", 0.5142, 0.6747, 0.8372], ["O", 0.8499, 0.3218, 0.7615], ["N", 0.8076, 0.3848, 0.6712], ["O", 0.4661, 0.2985, 0.8865], ["N", 0.2294, 0.6868, 0.4677], ["O", 0.8088, 0.9828, 0.9613], ["N", 0.6195, 0.6235, 0.4419], ["O", 0.734, 0.9034, 0.888], ["N", 0.7406, 0.5192, 0.9437], ["N", 0.4358, 0.509, 0.8324], ["O", 0.4306, 0.2923, 0.9734], ["O", 0.1607, 0.6633, 0.8532], ["Nb", 0.2034, 0.467, 0.6004], ["O", 0.3401, 0.7282, 0.8036], ["O", 0.0338, 0.0428, 0.7484], ["O", 0.1284, 0.1184, 0.4314], ["N", 0.5964, 0.3849, 0.7736], ["O", 0.8758, 0.3774, 0.4337], ["O", 0.6873, 0.8272, 0.6134], ["O", 0.2405, 0.0494, 0.9583], ["O", 0.1869, 0.4312, 0.8355], ["O", 0.1549, 0.4277, 0.5009], ["O", 0.1357, 0.9136, 0.5591], ["O", 0.4679, 0.5191, 0.9347], ["Ti", 0.944, 0.5084, 0.664], ["O", 0.152, 0.3198, 0.5768], ["O", 0.689, 0.2557, 0.4624], ["Nb", 0.1769, 0.2703, 0.519], ["O", 0.9488, 0.7875, 0.9568], ["Nb", 0.82, 0.7751, 0.6471], ["N", 0.3361, 0.7489, 0.711], ["O", 0.6075, 0.4763, 0.5214], ["O", 0.8746, 0.368, 0.9912], ["O", 0.7955, 0.602, 0.641], ["N", 0.2375, 0.186, 0.7039], ["Nb", 0.6557, 0.4837, 0.6468], ["Nb", 0.5361, 0.8167, 0.5831], ["Nb", 0.0919, 0.335, 0.9191], ["O", 0.5871, 0.8286, 0.7254], ["O", 0.5932, 0.3407, 0.6199], ["O", 0.7737, 0.137, 0.6988], ["N", 0.5158, 0.7342, 0.5332], ["N", 0.3738, 0.2343, 0.8098], ["O", 0.5737, 0.7394, 0.965], ["N", 0.8759, 0.5533, 0.8326], ["N", 0.5724, 0.0727, 0.84], ["Nb", 0.6986, 0.9564, 0.8344], ["O", 0.1441, 0.2991, 0.7672], ["O", 0.0102, 0.7246, 0.5246], ["Ti", 0.1818, 0.0406, 0.9072], ["Ti", 0.1242, 0.6027, 0.4974], ["Ti", 0.2005, 0.2711, 0.8178], ["O", 0.4159, 0.7964, 0.6248], ["O", 0.1006, 0.1285, 0.8246], ["O", 0.2704, 0.996, 0.6617]]}, "definitions": "The barrier for holes is the channel's valence edge less the insulator's, and that for electrons is the insulator's conduction edge less the channel's. By our own rule, the glass's valence edge passes over one filled level for every 20 anions, which in oxides usually puts it 0.2 to 0.7 eV under the highest, and with nitrogen can put it further. Its conduction edge passes over up to as many empty levels that are spread over fewer than ten atoms.", "notes_on_the_results": {"why_null": "Most of this design's stacks have no gap, so charge can cross their interfaces and pin the line-up. The mean barriers are left null, as are those of each stack with no gap."}, "run_times": ["r²SCAN and HSE06 on the channel's crystal in our DFT code (8 atoms): 26 s on 16 vCPUs (Intel Xeon).", "melt, quench and vibrations of the glass with PET-MAD, 6 runs (104 atoms): 1,913 to 2,524 s each on 4 vCPUs (AMD EPYC).", "r²SCAN relaxation of the glass in our DFT code, 6 runs (104 atoms): 261 to 782 s each on 16 vCPUs (AMD EPYC, Intel Xeon).", "levels of the glass in our DFT code, once with HSE06 and twice with dielectric-dependent PBE0, 6 runs (104 atoms): 285 to 558 s each on 16 vCPUs (AMD EPYC, Intel Xeon).", "melt and quench of the insulator on the channel with PET-MAD, 10 runs (224 atoms): 581 to 1,327 s each on 16 vCPUs (AMD EPYC, Intel Xeon).", "r²SCAN relaxation of the stack in our DFT code, 10 runs (224 atoms): 144 to 467 s each on 16 vCPUs (AMD EPYC, Intel Xeon)."]}